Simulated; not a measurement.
{"formula": "FeIrAl2", "space_group": "I4/mmm", "property": "relaxed structure and formation energy", "method": {"name": "r²SCAN", "program": "our DFT code", "known_error": "On magnetic metals in our tests, it missed measured formation enthalpies by 0.08 eV per atom and volumes by 2% on average. Its competing phases and elements may have used any of our builds. Put on one zero, their energies agreed within 0.13 meV per atom in nine of ten, but about one magnetic run in fifty ended in another state."}, "notes": ["A learned potential took the relaxation's first steps, and DFT finished it. No distortion of lower symmetry was looked for, except any that an order of spins or orbitals brings, so the crystal may be unstable against one.", "The values with spin–orbit coupling rest on a further run, with no atom moved and the spins started along c. All the others leave it out. In our tests on six compounds, our DFT code and VASP differed by 0.01 eV per atom on average in the coupling's effect on the formation energy.", "The hull is built from a list of measured and predicted phases of these elements, in the same method. Most of those were relaxed by a learned potential and then loosely by DFT, which in a few left the potential's cell as it was.", "In our tests the cohesive energies of 22 transition metals missed by 0.4 eV per atom on average, and a compound carries its elements' errors in proportion.", "The states at the Fermi level are averaged over about 0.1 eV.", "A label such as Fe1 counts that element's sites, in the structure's order.", "The formation energy is relative to ferromagnetic bcc Fe, fcc Ir and fcc Al.", "r²SCAN puts the magnetic metals Cr, Fe and Co too low in energy beside many of their compounds, so one that has been made can seem unstable, most of all where that element is among its competing phases. In our tests, the formation energies of CoSb, Co₂P, Zr₂Co, HfCo₂, FeGe, FeSi and Cr₃Si lay about 0.1 to 0.2 eV per atom above measured ones, but those of Pt's alloys with Cr or Fe (CrPt₃, FePt, FePt₃ and Fe₃Pt) lay about as far below.", "r²SCAN can give a metal moments that are too large, or that the real one lacks, and can choose the wrong order."], "structure": {"cell": {"a": 5.944, "c": 11.587}, "sites": [["Fe", "4e", 0, 0, 0.1086], ["Fe", "4e", 0, 0, 0.3691], ["Ir", "8g", 0, 0.5, 0.1251], ["Al", "8f", 0.25, 0.25, 0.25], ["Al", "8h", 0.2646, 0.2646, 0]], "relaxed_in": "r²SCAN", "before_relaxation": {"source": "a calculated one from the Open Quantum Materials Database", "space_group": "P4/mmm", "cell": {"a": 4.181, "c": 2.937}, "sites": [["Fe", "1a", 0, 0, 0], ["Ir", "1c", 0.5, 0.5, 0], ["Al", "2e", 0, 0.5, 0.5]]}}, "values": {"formation_energy_eV_per_atom": -0.622, "energy_above_hull_meV_per_atom": 59, "cohesive_energy_eV_per_atom": 5.37, "band_gap_eV": 0.0, "states_at_fermi_level_per_eV_per_atom": 0.25, "unenhanced_sommerfeld_coefficient_mJ_per_K2_per_mol_of_atoms": 0.6, "density_g_per_cm3": 9.8, "volume_Å3_per_atom": 12.79, "magnetic_order": "ferromagnetic", "kind_of_order_is_decided_in_this_method": true, "net_moment_μB_per_formula_unit": 0.88, "formation_energy_with_spin_orbit_eV_per_atom": -0.61, "band_gap_with_spin_orbit_eV": 0.0, "states_at_fermi_level_with_spin_orbit_per_eV_per_atom": 0.27, "dimensions_of_bonding": 3, "is_polar": false, "nearest_neighbours_Å": {"Fe–Al": 2.49, "Fe–Fe": 2.52, "Ir–Al": 2.55}, "neighbours": {"Fe1": "2 Fe at 2.52 and 3.02 Å, 8 Al (4 at 2.56 and 4 at 2.66 Å) and 4 Ir at 2.98 Å", "Fe2": "8 Al (4 at 2.49 and 4 at 2.51 Å), 4 Ir at 2.97 Å and 2 Fe at 3.02 and 3.03 Å", "Ir": "8 Al (4 at 2.55 and 4 at 2.56 Å), 2 Ir at 2.89 and 2.90 Å and 4 Fe (2 at 2.97 and 2 at 2.98 Å)", "Al1": "4 Fe (2 at 2.51 and 2 at 2.66 Å), 4 Ir at 2.55 Å and 6 Al (2 at 2.90 and 4 at 2.97 Å)", "Al2": "4 Fe (2 at 2.49 and 2 at 2.56 Å), 4 Ir at 2.56 Å and 4 Al (2 at 2.80 and 2 at 2.90 Å)"}, "lowest_mixture_of_other_formulas": [{"formula": "Fe2Al", "space_group": "P-3m1", "share_of_atoms": 0.333, "formation_energy_eV_per_atom": -0.227, "structure_is_from": "Alexandria"}, {"formula": "IrAl2", "space_group": "Cmcm", "share_of_atoms": 0.333, "formation_energy_eV_per_atom": -0.881, "structure_is_by_analogy": true}, {"formula": "FeIr5Al6", "space_group": "Cmmm", "share_of_atoms": 0.333, "formation_energy_eV_per_atom": -0.933, "structure_is_from": "Alexandria"}], "energy_above_that_mixture_meV_per_atom": 59}, "notes_on_the_results": {"notes": ["The crystal's relaxation began in space group P4/mmm with 4 atoms in the primitive cell, and didn't keep that symmetry.", "Another structure of this formula, one from the Materials Project in space group Fm-3m, lies 18 meV per atom below the crystal. That structure has a formation energy of −0.640 eV per atom and 12.7 Å³ per atom, and is listed with 4 atoms in its primitive cell. On its own mesh of k-points, that structure's gap is zero in r²SCAN.", "Its electrons could fill whole bands, but these overlap the next by at least 1.27 eV."]}, "run_times": {"relaxation_and_ground_state": ["The learned potential PET-OMat, first guess at the structure, which DFT may not use (4 atoms): 14 s on 4 vCPUs (AMD EPYC).", "Our DFT code, r²SCAN single point, 13 runs: from 4 s (4 atoms, 576 k-points, light settings) to 42 s (16 atoms, 144 k-points, spin-polarised, light settings) on 4 vCPUs (Intel Xeon), summing to 2.8 min.", "Our DFT code, r²SCAN single point, 4 runs (spin-polarised): from 14 s (8 atoms, 2,048 k-points) to 87 s (16 atoms, 1,024 k-points) on 16 vCPUs (Intel Xeon), summing to 2.5 min.", "Our DFT code, r²SCAN relaxation (4 atoms, 784 k-points, spin-polarised, 5 steps): 17 s on 4 vCPUs (Intel Xeon).", "Our DFT code, r²SCAN relaxation, 5 runs (spin-polarised): from 5 s (8 atoms, 360 k-points, 7 steps) to 30 s (16 atoms, 216 k-points, 6 steps) on 16 vCPUs, summing to 80 s.", "Our DFT code, r²SCAN single point, 3 runs (spin-polarised, light settings): from 12 s (8 atoms, 256 k-points) to 61 s (8 atoms, 288 k-points) on 4 vCPUs (Intel Xeon), summing to 1.8 min.", "Our DFT code, r²SCAN single point with band energies (16 atoms, 1,024 k-points, bands at 105 k-points, spin-polarised): 25 s on 16 vCPUs (AMD EPYC).", "Our DFT code, r²SCAN single point with density of states (16 atoms, 5×5×5 k-mesh, 10×10×10 k-mesh for the density of states, spin-polarised): 16 s on 16 vCPUs (Intel Xeon).", "Our DFT code, r²SCAN+SOC single point with density of states (16 atoms, 5×5×5 k-mesh, 10×10×10 k-mesh for the density of states): 77 s on 16 vCPUs (Intel Xeon).", "Together these used 1.9 vCPU-hours."]}}